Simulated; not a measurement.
{"formula": "Cu6SnGe", "space_group": "Pmm2", "property": "Bader charges", "method": {"name": "r²SCAN, with Bader's analysis of the density", "program": "our DFT code", "known_error": "In our tests on over 100 crystals, our DFT code's and VASP's mean charges of an element differed by 0.01 e in the median, and by about 0.3 e at most, in perchlorates, where our DFT code's match a calculation with all the electrons."}, "notes": ["A Bader charge is not an oxidation state: in a salt it's usually smaller, and in an alloy it also counts how the atoms share the space.", "Our own script averages the atoms' charges, and gives any maximum of the density on a bond between two like atoms of a non-metal or metalloid to those atoms.", "Electrons between the atoms, as in an electride, count as an atom's unless the density has a maximum there.", "The values leave out spin–orbit coupling.", "The remaining notes are on the crystal's structure and ground state.", "r²SCAN puts grey tin, the reference for Sn, about 0.1 eV per atom too far below white tin, the metal (against the real difference in Mehl et al., arXiv:2010.07168). So a metal's formation energy can be about 0.1 eV too high for each Sn atom, as our fit to measured intermetallics also finds, with a wide scatter. That changes its energy above the hull only where elemental Sn is a competing phase."], "structure": {"cell": {"a": 4.21, "b": 5.437, "c": 4.62}, "sites": [["Cu", "1a", 0, 0, 0], ["Cu", "1d", 0.5, 0.5, 0.3625], ["Cu", "2g", 0, 0.2362, 0.5], ["Cu", "2h", 0.5, 0.2351, 0.8228], ["Sn", "1b", 0, 0.5, 0.9927], ["Ge", "1c", 0.5, 0, 0.3304]], "relaxed_in": "r²SCAN", "starting_structure": "a calculated one from the Materials Project"}, "values": {"mean_charges_e": {"Cu": -0.02, "Sn": 0.24, "Ge": -0.12}, "mean_basin_volumes_Å3": {"Cu": 12.1, "Sn": 17.6, "Ge": 15.5}}, "ground_state": {"method": "r²SCAN", "program": "our DFT code", "energy_above_hull_meV_per_atom": 35, "magnetic_order": "none"}, "run_times": {"this_property": ["Our DFT code, r²SCAN single point with Bader charges (8 atoms, 864 k-points): 70 s on 4 vCPUs (AMD EPYC)."]}}